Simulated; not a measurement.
{"formula": "C16H14N2O2S", "space_group": "P-1", "property": "refractive index and optical absorption", "method": {"name": "r²SCAN+rVV10 by independent particles, moved to HSE06's gap, without excitons, local fields, phonons or spin–orbit coupling", "program": "dft", "known_error": "In our tests on three crystals of molecules or rare-gas atoms the refractive index was 6 to 9% too high, partly because their relaxed cells are denser than the measured ones."}, "notes": ["Local fields, which are strong in a molecule or a molecular ion, would lower the index most along its bonds, and can halve the birefringence, though they hardly changed a carbonate's.", "The onsets rest on HSE06's gap, which is too narrow in such crystals, and leave out excitons, which lower a real edge and so take back much of that error, or reverse it. In our two tests, that gap lay 0.3 and 0.4 eV above the measured edge of absorption.", "Coordinates of k are in the reciprocal axes of the conventional cell.", "The remaining notes are on the crystal's structure and ground state.", "In a crystal of molecules, the gap in r²SCAN+rVV10 was typically 35 to 45% narrower than by G₀W₀ in our tests."], "structure": {"cell": {"a": 6.841, "b": 10.073, "c": 10.695, "alpha": 112.44, "beta": 88.73, "gamma": 97.54}, "sites": [["C", "2i", 0.0487, 0.2041, 0.4863], ["C", "2i", 0.0972, 0.0719, 0.3943], ["C", "2i", 0.1246, 0.7499, 0.5366], ["C", "2i", 0.1845, 0.9557, 0.7252], ["C", "2i", 0.195, 0.6565, 0.0926], ["C", "2i", 0.1926, 0.6126, 0.4427], ["C", "2i", 0.2056, 0.2244, 0.1566], ["C", "2i", 0.2125, 0.7427, 0.0177], ["C", "2i", 0.2343, 0.5142, 0.0311], ["C", "2i", 0.2393, 0.2921, 0.0555], ["C", "2i", 0.2689, 0.6876, 0.8827], ["C", "2i", 0.2861, 0.0211, 0.4105], ["C", "2i", 0.2893, 0.4561, 0.8966], ["C", "2i", 0.2927, 0.2261, 0.9248], ["C", "2i", 0.3068, 0.5459, 0.823], ["C", "2i", 0.3292, 0.3056, 0.8361], ["H", "2i", 0.1045, 0.2816, 0.2322], ["H", "2i", 0.0801, 0.5477, 0.3654], ["H", "2i", 0.1454, 0.2669, 0.5735], ["H", "2i", 0.1503, 0.6972, 0.1969], ["H", "2i", 0.1461, 0.1105, 0.1075], ["H", "2i", 0.1812, 0.8535, 0.0655], ["H", "2i", 0.2325, 0.5489, 0.4989], ["H", "2i", 0.2882, 0.9074, 0.3473], ["H", "2i", 0.2826, 0.7552, 0.8242], ["H", "2i", 0.316, 0.0418, 0.5165], ["H", "2i", 0.3253, 0.6382, 0.3926], ["H", "2i", 0.3443, 0.2298, 0.2086], ["H", "2i", 0.3525, 0.5009, 0.7191], ["H", "2i", 0.4085, 0.0837, 0.3808], ["O", "2i", 0.215, 0.4333, 0.1091], ["O", "2i", 0.3888, 0.2526, 0.7202], ["N", "2i", 0.0222, 0.0099, 0.7129], ["N", "2i", 0.2428, 0.8309, 0.6448], ["S", "2i", 0.348, 0.048, 0.8671]], "relaxed_in": "r²SCAN+rVV10", "starting_structure": "a measured one from the Crystallography Open Database"}, "values": {"refractive_index_at_long_wavelengths": 1.83, "electronic_permittivity": 3.35, "refractive_index_at_589_nm": 1.89, "refractive_index_at_589_nm_by_polarisation": {"at 23° from a": 1.71, "at 28° from c": 1.89, "at 51° from b": 2.07}, "birefringence_at_long_wavelengths": 0.308, "birefringence_at_589_nm": 0.357, "abbe_number": 17, "onset_of_direct_absorption_at_1_per_μm_eV": 3.68, "onset_above_band_gap_eV": 0.07, "onset_of_direct_absorption_at_10_per_μm_eV": 4.14, "direct_absorption_at_589_nm_per_μm": 0, "efficiency_of_an_ideal_solar_cell_0.5_μm_thick_by_direct_absorption_percent": 0.6}, "ground_state": {"method": "r²SCAN+rVV10", "program": "dft", "energy_above_hull_meV_per_atom": 210, "magnetic_order": "none"}, "notes_on_the_results": {"notes": ["Every transition is moved up by 0.77 eV, which makes the least direct gap 3.68 eV, as in HSE06. The band gap in HSE06 is 3.61 eV, and without phonons nothing is absorbed between the two.", "The transition across r²SCAN+rVV10's least direct gap, at a point near k = (−0.17, 0.08, 0.13), is weak: its Kane energy 2|p|²/m is 0.08 eV, as a mean over polarisations. The first transition at that point whose mean Kane energy is 1 eV or more lies 0.90 eV higher.", "Some polarisation reaches 1 per μm at 3.68 eV, and at 4.13 eV all of them do, a spread of 0.45 eV. The first polarisation lies at 27° from c and the last at 24° from a, 82° apart.", "Up to 11 eV, the mean ε₂, smoothed by 0.1 eV, has peaks of 3.7 at 4.6 eV, 3.7 at 5.1 eV, 3.1 at 6.0 eV and 3.2 at 6.5 eV.", "The remaining notes are on the crystal's structure and ground state.", "Its volume ends 8% smaller than in the measured structure from which it began. The calculation leaves out thermal and zero-point expansion."]}, "run_times": {"this_property": ["HSE06 single point with band energies (70 atoms, 18 k-points, bands at 8 k-points): 57 s on 32 vCPUs (Intel Xeon).", "r²SCAN+rVV10 single point with independent-particle optics (70 atoms, 36 k-points, 272 bands, k·p interpolation between the k-points): 49 s on 16 vCPUs (AMD EPYC).", "r²SCAN+rVV10 single point with independent-particle optics (70 atoms, 36 k-points, 1 k-point for the optics, 97 empty bands): 39 s on 16 vCPUs (AMD EPYC).", "Together these used 54 vCPU-minutes."]}}